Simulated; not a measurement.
{"film": "amorphous In–Ga–Zn oxide (In:Ga:Zn = 2:1:3)", "defect": "one H in an oxygen vacancy", "method": "Plane-wave PAW DFT in VASP 6.6.1, with the potentials In_d, Ga_d_GW, Zn, O and H, at 450 eV, in a periodic amorphous cell of about 72 metal atoms, made self-consistent at the one k-point (¼, ¼, ¼). Each run begins with a rough one in PBEsol, which in a charged cell gives a BRMIX warning, as it starts from neutral atoms. Every run is a single point at a structure that r²SCAN relaxed in our DFT code, in a cell that a learned potential had quenched. A defect's structure is a minimum from a search about one site. It needn't be the lowest there, nor its charge the stable one. The cell has one defect for about 100 O, and a uniform background cancels any charge. Its O are matched to the perfect film's by the least movement, which also names any vacant site, and a distance from the defect is from the nearest of that site and its H. r²SCAN and LAK are meta-GGAs, and HSE06 is a screened hybrid. A shift is a core electron's binding energy, as XPS sees it, less its element's mean in the perfect cell. An initial-state shift has no hole, and is that of the depth of r²SCAN's 1s level, for the metals too. A shift with the hole comes from the cost in total energy of taking an electron from one atom's O 1s, In 3d, Ga 2p or Zn 2p shell and out of the cell, while the valence electrons relax, without spin, and the atoms and the other core electrons are held. That cost less the 1s level's depth is set against its mean over eight O, or two atoms of that metal, drawn at random from the perfect cell, and the difference is added to the initial-state shift. A defect's cell is aligned with the perfect one on the levels of the half of the atoms that lie furthest from the defect. The atoms described are any hydroxyl's O, the nearest metal to any H on metal and, where electrons are trapped, the nearby metal or pair of metals whose spheres gain most s electrons in r²SCAN. Beside an H, those must also match the metals that hold the electrons in our DFT code. If that leaves no O or no metal, the most changed one is added, which is that within 4 Å whose 1s level the defect moves most, up or down. In, Ga and Zn count as bonded to O within 2.65, 2.35 and 2.5 Å, and to H within 2.45, 2.2 and 2.25, and H to O within 1.3.", "film's_making": "The film is modelled by 7 cubic, periodic and stoichiometric cells of 162 atoms, with no surface and no hydrogen of their own. A learned potential cooled each from a melt, at 10 K/ps from 1,900 to 700 K, at no pressure. 3 more of this film's cells were dropped for beginning to crystallise. r²SCAN relaxed the cells to zero pressure, though a cube keeps a shear stress of about 1 GPa, and aged them: it put a vacancy (neutral, and +2) or a proton at each O, or a hydride beside each metal atom, relaxed, undid that and relaxed again, and kept any form that was over 0.04 eV lower with no O–O or metal–metal bond. A wider search can still find lower ones. A sputtered or ALD film isn't made so, and its structure may differ.", "known_errors": "An initial-state shift can have the wrong sign beside a defect: in our first 450 or so defects, r²SCAN's hole added 0.4 to 1.0 eV at a hydroxyl, and took 0.3 to 1.0 eV from a metal with trapped electrons, 0.2 ± 0.1 from a hydride's metal and 0.1 ± 0.2 from an O beside a vacancy. Beside a charged defect that was alone, with no free carriers, the shifts would be roughly 0.2 eV higher for each positive charge and lower for each negative one, which can be 100% of them, and that isn't added. The few drawn atoms leave the zero of the shifts with a hole unsure by about 0.04 eV, or 8% of a shift of 0.5 eV. In five defects' cells, a cutoff of 600 eV or four k-points moved r²SCAN's shifts by at most 0.01 eV, or 2% of their mean size. Between gases, such shifts were within about 5% of those of PySCF with all electrons, though each metal had only two or three gases. No larger cell was tried, and no second code has repeated a film.", "lab_check": "Against hydroxyls' measured O 1s shifts in eight crystalline hydroxides and oxyhydroxides, r²SCAN's were 14% (0.16 eV) off on average, mostly too small, which passes our bar of 25%. LAK's and HSE06's were 12% off. In amorphous InGaZnO₄, ZnGa₂O₄ and ZnAl₂O₄, seven separations of O 1s from a metal's line, less the same in that metal's own oxide, were 92% (0.23 eV) off in r²SCAN, which misses that bar, though the sources themselves scatter by 0.1 to 0.3 eV. The shifts of metal–metal bonds in GaSe and InSe had the right sign and were 33% too small, but are too few for a test. No shift at a vacancy or a hydride was checked.", "series": "XPS shifts: single H atoms in oxygen vacancies in amorphous In–Ga–Zn oxide (In:Ga:Zn = 2:1:3)", "cell": {"name": "cell 1, site 117", "atoms_with_no_defect": "In24 Ga12 Zn36 O90", "side_Å": 12.56, "film's_density_g/cm³": 6.06}, "charge": "−1", "hydrogen_is": "H on metal", "metals_about_the_vacant_site_in_the_perfect_film": "In2Zn", "atoms_within_4_Å_of_the_defect_or_described_below,_by_their_numbers_in_this_cell,_xyz_in_Å": "the vacant site: -0.12 -0.05 -0.28; H 161: 0.00 0.00 0.00; Zn 48: 1.55 0.35 0.30; In 20: 0.19 -1.47 -1.80; In 18: -1.39 0.07 1.58; O 158: 0.39 0.49 -2.86; O 91: -1.34 2.13 1.06; O 74: -2.86 0.11 -0.14; O 97: 1.70 2.27 -0.12; O 127: 2.50 -0.65 -1.25; O 118: 0.22 0.23 2.94; O 106: -1.60 -1.96 1.63; O 153: 2.84 -0.64 1.30; In 2: 0.81 2.58 -2.05; O 105: -1.85 -1.48 -2.84; Zn 42: 0.32 3.28 0.87; In 7: -0.91 -3.34 0.24; Zn 65: -3.12 -1.41 -1.31; In 21: -2.86 2.09 -0.85; O 107: -1.29 3.27 -1.64; Zn 58: 2.07 -0.73 3.09; O 154: -2.66 1.38 -2.93", "about_this_form": ["Its H is bonded as at charge +1, and metals nearby trap the two further electrons. Except in Ga-rich films with no In, such forms nearly always lie over their site's form at +1 in HSE06, even with the Fermi level at the conduction edge.", "The film doesn't go back once this defect is undone, so its changes include a lasting rearrangement."], "atoms": [{"line": "O 1s of atom 74", "is": "the most changed O within 4 Å", "neighbours_(and_how_many_O_each_metal_has)": "Zn at 1.94 Å (4 O), Zn at 1.99 Å (4 O), In at 2.10 Å (6 O), In at 2.25 Å (5 O)", "from_the_defect_Å": 2.75, "in_the_perfect_film": "Zn at 1.91 Å (4 O), Zn at 1.95 Å (4 O), In at 2.09 Å (6 O), In at 2.27 Å (6 O)", "moved_from_there_Å": 0.13, "initial-state_shift_in_r²SCAN_eV": 0.12, "of_which_the_change_from_the_perfect_film_eV": 0.27, "shift_with_the_hole_eV": {"r²SCAN": 0.11, "LAK": 0.1, "HSE06": 0.11}}, {"line": "Zn 2p of atom 48", "is": "the nearest metal to an H on metal", "neighbours": "O at 1.91, 1.97 and 2.08 Å; H at 1.61 Å; nearest metal Zn at 3.03 Å", "from_the_defect_Å": 1.61, "in_the_perfect_film": "O at 1.89, 1.90, 1.98 and 2.16 Å; nearest metal Zn at 3.00 Å", "moved_from_there_Å": 0.1, "initial-state_shift_in_r²SCAN_eV": 0.71, "of_which_the_change_from_the_perfect_film_eV": 0.79, "shift_with_the_hole_eV": {"r²SCAN": 0.41, "LAK": 0.4, "HSE06": 0.4}}, {"line": "In 3d of atom 20", "is": "a metal with a share of the trapped electrons", "neighbours": "O at 2.12, 2.23, 2.29 and 2.51 Å; H at 2.33 Å; nearest metal In at 2.98 Å", "from_the_defect_Å": 2.1, "in_the_perfect_film": "O at 2.05, 2.12, 2.21, 2.23, 2.30 and 2.38 Å; nearest metal Zn at 3.01 Å", "moved_from_there_Å": 0.27, "s_electrons_gained_in_r²SCAN": 0.14, "initial-state_shift_in_r²SCAN_eV": 0.54, "of_which_the_change_from_the_perfect_film_eV": 0.69, "shift_with_the_hole_eV": {"r²SCAN": -0.13, "LAK": -0.14, "HSE06": -0.12}}, {"line": "In 3d of atom 7", "is": "a metal with a share of the trapped electrons", "neighbours": "O at 2.07, 2.19, 2.24 and 2.34 Å; nearest metal In at 2.98 Å", "from_the_defect_Å": 3.42, "in_the_perfect_film": "O at 2.04, 2.08, 2.16, 2.18 and 2.28 Å; nearest metal Zn at 3.05 Å", "moved_from_there_Å": 0.3, "s_electrons_gained_in_r²SCAN": 0.09, "initial-state_shift_in_r²SCAN_eV": 0.2, "of_which_the_change_from_the_perfect_film_eV": 0.34, "shift_with_the_hole_eV": {"r²SCAN": -0.37, "LAK": -0.42, "HSE06": -0.37}}], "other_atoms_within_4_Å": {"columns": "the atom (and its neighbours), its distance from the defect in Å, its initial-state shift in r²SCAN, and the change in that from the perfect film, in eV", "rows": ["In 18 (5 O and 1 H, was 6 O) 2.11 -0.38 0.56", "O 158 (In3Zn) 2.68 0.23 0.22", "O 91 (In3Zn) 2.73 0.00 0.20", "O 97 (InZn3) 2.84 0.73 0.15", "O 127 (InGa2Zn) 2.85 0.59 0.14", "O 118 (In2Zn2) 2.95 -0.10 0.13", "O 106 (In2Zn) 3.01 -1.01 0.15", "O 153 (InGaZn2) 3.18 0.02 0.09", "In 2 (6 O) 3.30 0.04 0.02", "O 105 (In2GaZn) 3.40 0.17 -0.13", "Zn 42 (4 O) 3.41 0.36 0.09", "Zn 65 (4 O) 3.45 0.22 0.09", "In 21 (6 O) 3.52 0.21 0.11", "O 107 (In4) 3.77 0.04 -0.03", "Zn 58 (4 O, was 5 O) 3.79 -0.12 0.14", "O 154 (In3Ga) 3.94 -0.17 0.05"]}, "initial-state_shifts_in_r²SCAN_of_the_cell's_89_O": {"mean_change_from_the_perfect_film_of_the_11_within_4_Å_eV": 0.11, "greatest_eV": {"here": 0.74, "at_the_same_sites_in_the_perfect_film": 0.59}, "number_over_+0.8_eV": {"here": 0, "at_the_same_sites_in_the_perfect_film": 0}}, "rough_addition_to_the_shifts_beside_the_defect_if_it_were_alone,_with_no_background_or_free_carriers,_as_a_point_charge_in_the_film's_calculated_static_permittivity_eV": -0.19, "mean_seconds_for_one_hole_on_16_vCPUs,_with_the_last_two_starting_from_r²SCAN's_orbitals": {"the start in PBEsol": 223, "r²SCAN": 364, "LAK": 473, "HSE06": 2536}, "run_times": ["r²SCAN ground state, with core levels and field gradients, in VASP, 2 runs (162 atoms): 626 to 709 s each on 16 vCPUs (AMD EPYC, Intel Xeon).", "single points with a core hole in r²SCAN, then LAK, then HSE06, in VASP, 4 runs (162 atoms): 3,119 to 4,159 s each on 16 vCPUs (AMD EPYC, Intel Xeon).", "LAK ground state, with core levels and field gradients, in VASP (162 atoms): 501 s on 16 vCPUs (Intel Xeon).", "HSE06 ground state, with core levels and field gradients, in VASP (162 atoms): 2,886 s on 16 vCPUs (Intel Xeon)."]}